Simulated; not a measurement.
{"material": "amorphous Hf₇₅Si₁₃Ge₁₂ oxide", "family": "optical oxide films and glasses", "design": {"base": "Hf", "second": "Si", "second_percent": 13, "third": "Ge", "third_percent": 12, "fourth": null, "fourth_percent": 0}, "nominal_atomic_percent": {"Ge": 4.0, "Hf": 25.0, "O": 66.67, "Si": 4.33}, "method": "One cell of this glass, which learned potentials quenched from the melt and DFT then relaxed. One cell's values scatter about the glass's. Springs kept the hot anions from pairing. So fast a quench leaves more disorder than a real glass has, and the composition may really crystallise or unmix. VASP then calculated the cells in r²SCAN+rVV10 at one k-point, without spin. A learned potential proposes how the ions follow a strain or a field, and directions in which it slides are pinned. That can leave one cell's modulus a fifth too high. The moduli are Voigt's averages, an upper bound. Neighbours are counted within 1.32 times the cation's usual distance to its three nearest anions, and their means are over the cations. The mean bond length averages each kind of bond's median. The formation energy is from the elements' crystals and molecules, with no correction. The electrons' responses are plain r²SCAN's. The spectrum is of independent electrons on a finer mesh, with the empty bands raised by HSE06's shift. Tauc's line is fitted where α is 30,000 to 200,000 per cm, and no gap is given where it ends well below the cells' lowest transitions. The index is at 633 nm, from ε∞ in a finite field, with that spectrum's dispersion.", "check_against_measurements": {"summary": "Against measurements on dense films and bulk glasses of oxides and oxynitrides, this method's mean error, and its root-mean-square error in a change, were: density 1% low and 5% (45 cases); Young's modulus 18% low and 21% (29 cases); index 1% high and 3% (34 cases); dielectric constant κ 3% low and 37% (76 cases); Tauc gap 13% low and 23% (31 cases, and 1 with no value). Over amorphous materials of all sorts, they were 1% high and 2% for 50 bond lengths, and 1% high and 13% for 53 coordination numbers. No formation energy or thermal conductivity was compared.", "properties": {"density": {"bar": "met", "least_change_taken_as_resolved": "12%"}, "Young's modulus": {"bar": "missed, with an error in a change of 21% (23% among films), against a bar of 11% and 64% for predicting no change", "least_change_taken_as_resolved": "26%"}, "refractive index": {"bar": "missed, with an error in a change of 4.1% among films, against a bar of 3.5% and 19% for predicting no change", "least_change_taken_as_resolved": "7%"}, "dielectric constant κ": {"bar": "missed, with an error in a change of 37% (45% among films), against a bar of 15% and 90% for predicting no change", "least_change_taken_as_resolved": "57%"}, "Tauc gap": {"bar": "missed, with an error in a change of 23%, against a bar of 9% and 39% for predicting no change", "least_change_taken_as_resolved": "26%"}, "mean bond length": {"bar": "missed, with an error in a change of 2.7% among films, against a bar of 2% and 22% for predicting no change", "least_change_taken_as_resolved": "4%"}, "mean coordination number": {"bar": "missed, with an error in a change of 13% (15% among films), against a bar of 10% and 69% for predicting no change", "least_change_taken_as_resolved": "17%"}}}, "atoms_in_the_cell": {"Ge": 4, "Hf": 25, "O": 68, "Si": 5}, "density_g_per_cm3": 7.587, "youngs_modulus_gpa": 135.445, "mean_coordination": 5.735, "mean_bond_length_angstrom": 2.03, "formation_energy_ev_per_atom": -3.366, "bulk_modulus_gpa": 90.726, "shear_modulus_gpa": 54.127, "failures": [], "structure_from_the_learned_potential": {"cubic_cell_side_angstrom": 10.982, "positions_angstrom": {"Ge": [[7.56, 9.929, 10.62], [0.237, 6.081, 6.035], [3.775, 8.396, 8.34], [10.141, 10.325, 6.01]], "Hf": [[7.358, 8.511, 7.496], [6.842, 9.55, 4.044], [4.468, 5.791, 9.797], [7.636, 6.908, 1.827], [6.065, 2.371, 4.528], [3.728, 0.65, 2.709], [7.906, 1.3, 7.798], [9.656, 2.89, 5.213], [5.042, 3.173, 8.095], [5.103, 0.271, 6.49], [10.761, 3.241, 8.24], [5.028, 8.829, 1.367], [0.837, 2.352, 2.792], [8.551, 3.802, 2.283], [3.324, 4.65, 5.012], [2.092, 7.273, 3.247], [1.609, 0.099, 8.348], [4.178, 0.366, 10.252], [10.235, 8.072, 8.812], [2.477, 3.306, 0.055], [8.218, 2.384, 10.553], [2.038, 1.347, 5.515], [6.396, 6.154, 4.718], [7.856, 4.917, 7.943], [10.646, 5.047, 10.97]], "O": [[2.924, 8.683, 4.249], [0.8, 10.681, 6.402], [5.25, 6.428, 0.647], [9.609, 1.781, 9.055], [10.235, 3.741, 3.401], [7.959, 2.812, 4.085], [7.424, 5.18, 6.034], [7.272, 5.313, 3.072], [8.95, 10.38, 0.657], [5.392, 2.103, 2.599], [2.603, 1.992, 1.654], [5.309, 10.152, 2.832], [10.317, 9.424, 4.519], [4.952, 1.994, 0.113], [7.522, 0.605, 9.797], [9.631, 3.319, 0.606], [8.293, 8.945, 9.377], [6.89, 3.683, 0.782], [4.465, 6.722, 5.33], [8.046, 1.667, 1.547], [0.954, 3.899, 9.725], [3.153, 7.029, 9.161], [5.26, 4.291, 4.532], [8.611, 7.97, 3.153], [7.07, 8.488, 0.781], [10.674, 6.918, 10.345], [3.714, 3.724, 6.724], [2.017, 0.514, 3.652], [4.871, 1.184, 8.461], [10.882, 4.366, 6.343], [10.0, 6.735, 4.963], [6.501, 0.375, 4.889], [4.37, 4.153, 1.367], [1.73, 6.112, 5.044], [9.157, 0.837, 6.164], [8.406, 6.83, 8.063], [5.697, 9.989, 10.666], [9.097, 5.646, 1.308], [5.862, 5.152, 8.456], [1.011, 3.948, 1.333], [7.09, 2.999, 8.912], [8.843, 3.174, 7.081], [5.502, 8.101, 8.297], [3.376, 7.559, 1.675], [6.855, 10.534, 7.401], [3.602, 10.393, 1.066], [7.165, 7.997, 5.503], [1.111, 1.983, 7.443], [4.175, 1.346, 4.844], [3.849, 3.898, 9.542], [0.145, 1.743, 4.743], [5.036, 9.393, 5.571], [2.194, 3.176, 4.355], [10.477, 1.002, 2.184], [8.277, 10.594, 3.175], [0.308, 6.951, 7.499], [0.239, 7.642, 2.819], [9.42, 4.548, 9.307], [3.1, 0.228, 6.864], [6.243, 2.187, 6.596], [6.02, 7.696, 3.046], [9.333, 9.183, 7.051], [2.975, 8.346, 6.805], [3.237, 5.572, 3.008], [3.248, 9.874, 9.109], [2.834, 5.494, 0.221], [2.363, 1.325, 9.916], [0.375, 9.701, 8.984]], "Si": [[3.842, 5.818, 1.477], [10.05, 7.966, 3.891], [8.997, 0.375, 1.959], [5.485, 3.006, 1.236], [3.882, 8.264, 5.479]]}}, "structure_relaxed_by_dft": {"cubic_cell_side_angstrom": 10.939, "positions_angstrom": {"Ge": [[7.538, 9.907, 10.594], [0.225, 6.083, 6.006], [3.691, 8.347, 8.31], [10.088, 10.267, 5.972]], "Hf": [[7.295, 8.457, 7.483], [6.825, 9.488, 4.022], [4.464, 5.815, 9.73], [7.53, 6.832, 1.769], [6.051, 2.351, 4.514], [3.721, 0.653, 2.712], [7.885, 1.275, 7.766], [9.619, 2.881, 5.195], [5.032, 3.143, 8.086], [5.081, 0.254, 6.467], [10.737, 3.251, 8.206], [4.995, 8.815, 1.36], [0.858, 2.375, 2.785], [8.538, 3.775, 2.283], [3.317, 4.648, 5.007], [2.059, 7.238, 3.2], [1.574, 0.108, 8.32], [4.147, 0.367, 10.214], [10.173, 8.041, 8.793], [2.489, 3.306, 0.043], [8.255, 2.401, 10.487], [2.041, 1.358, 5.502], [6.362, 6.12, 4.688], [7.832, 4.88, 7.904], [10.626, 5.039, 0.013]], "O": [[2.911, 8.643, 4.197], [0.789, 10.633, 6.378], [5.294, 6.436, 0.644], [9.613, 1.751, 8.997], [10.217, 3.761, 3.407], [7.938, 2.787, 4.061], [7.417, 5.141, 5.993], [7.232, 5.267, 3.054], [8.969, 10.363, 0.626], [5.406, 2.096, 2.572], [2.62, 2.008, 1.651], [5.281, 10.116, 2.841], [10.249, 9.36, 4.482], [4.926, 2.018, 0.081], [7.507, 0.616, 9.763], [9.66, 3.294, 0.639], [8.224, 8.872, 9.361], [6.902, 3.684, 0.747], [4.431, 6.682, 5.339], [8.034, 1.673, 1.521], [0.964, 3.91, 9.693], [3.053, 6.957, 9.09], [5.239, 4.269, 4.523], [8.506, 7.901, 3.134], [7.049, 8.54, 0.864], [10.632, 6.904, 10.323], [3.695, 3.663, 6.692], [2.009, 0.518, 3.641], [4.861, 1.157, 8.429], [10.842, 4.365, 6.33], [9.918, 6.699, 4.947], [6.491, 0.354, 4.876], [4.4, 4.166, 1.371], [1.718, 6.111, 5.003], [9.117, 0.831, 6.125], [8.377, 6.791, 8.036], [5.66, 9.945, 10.591], [9.037, 5.622, 1.283], [5.846, 5.122, 8.403], [1.05, 3.987, 1.348], [7.074, 2.976, 8.865], [8.827, 3.154, 7.064], [5.425, 7.983, 8.322], [3.367, 7.531, 1.644], [6.813, 10.466, 7.393], [3.584, 10.367, 1.064], [7.128, 7.948, 5.498], [1.108, 1.988, 7.404], [4.171, 1.334, 4.815], [3.841, 3.917, 9.498], [0.165, 1.755, 4.732], [5.012, 9.334, 5.568], [2.201, 3.177, 4.323], [10.455, 1.017, 2.193], [8.252, 10.548, 3.147], [0.307, 6.937, 7.48], [0.194, 7.572, 2.779], [9.357, 4.484, 9.319], [3.083, 0.229, 6.847], [6.225, 2.164, 6.575], [5.955, 7.639, 3.052], [9.264, 9.148, 7.035], [2.91, 8.328, 6.763], [3.262, 5.568, 3.01], [3.197, 9.831, 9.086], [2.86, 5.492, 0.215], [2.348, 1.346, 9.874], [0.339, 9.677, 8.958]], "Si": [[3.863, 5.81, 1.478], [9.957, 7.906, 3.845], [8.988, 0.378, 1.946], [5.497, 3.006, 1.211], [3.841, 8.226, 5.452]]}}, "run_times": ["melt and quench on the learned potential PET-MAD-S 1.6, 6 runs (99 to 102 atoms): 4,817 to 18,138 s each on 4 vCPUs (AMD EPYC, Intel Xeon).", "r²SCAN+rVV10 relaxation in VASP, 6 runs (99 to 102 atoms): 517 to 1,425 s each on 16 vCPUs (AMD EPYC, Intel Xeon).", "r²SCAN response to a field in VASP, 4 runs (99 to 102 atoms): 1,043 to 2,814 s each on 16 vCPUs (AMD EPYC, Intel Xeon).", "r²SCAN+rVV10 force constants in VASP, 4 runs (99 to 102 atoms): 965 to 1,401 s each on 16 vCPUs (AMD EPYC, Intel Xeon).", "r²SCAN+rVV10 elastic constants in VASP, 6 runs (99 to 102 atoms): 1,525 to 2,377 s each on 16 vCPUs (AMD EPYC, Intel Xeon).", "HSE06 levels in VASP, 4 runs (99 to 102 atoms): 199 to 307 s each on 16 vCPUs (AMD EPYC, Intel Xeon).", "r²SCAN optical spectrum in VASP, 4 runs (99 to 102 atoms): 556 to 785 s each on 16 vCPUs (AMD EPYC, Intel Xeon)."]}